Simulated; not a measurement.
{"material": "amorphous SiO₂/largely crystalline HfO₂ with an oxide layer of 50% Cs and 50% Hg", "family": "dipole layers between amorphous silica and largely crystalline hafnia", "design": {"dopant": "Hg", "codopant": "Cs", "share": 50}, "added_cations_1e14_per_cm2": {"Cs": 3.63, "Hg": 3.63}, "method": "Learned potentials made this structure. NEP89 quenched the two films, and PET-MAD relaxed them, and then, with every mass set to 25 u, melted the middle of the stack at 5000 K, held it at 3200 K for 4.5 ps, cooled it to 1400 K in 9 ps and then to 100 K, and relaxed it. r²SCAN at 500 eV (PAW, Γ point, dipole correction) then relaxed it for up to 12 steps, towards 0.12 eV/Å. Atoms tagged 0 stayed where the potentials put them, and those tagged 2 moved as one body. The undoped stacks' and crystalline oxides' values were calculated beforehand in the DFT code, with the same PAW files. A threshold shift is the vacuum step of a blank, which is the same stack with a layer of HfO₂, less this stack's.", "check_against_measurements": "This method missed its check: for six elements, differences between mean shifts were 0.32 V off, where 0.25 was allowed and predicting no change gives 0.44. That supports a large change's direction, and not its size. The other quantities are unchecked. No measured shift was compared for Cs. No measured shift was compared for Hg.", "limits": "There is no silicon channel, gate metal or fixed charge, and the layer was put at the interface by hand. The potentials have no explicit long-range electrostatics. PET-MAD's energies favour large dipoles more than r²SCAN's do, so it probably exaggerates differences between layers. The slab's free faces can set its gap. The melt's height is fixed by an assumed volume for each oxide, which the added thickness mostly repeats.", "note": "This is one small glass. Its step scatters from glass to glass by 0.6 to 1.2 V, depending on the layer, so only the mean of many is a prediction. A state's shares are as the DFT code divides it among the atoms, and another division would give other shares.", "zero_of_the_shifts": "The blank only adds HfO₂ to HfO₂, which should shift nothing, yet its vacuum step lies 0.26 ± 0.05 V from that of the stack with no layer, for an unknown cause. So the zero of these shifts is unsure by about that much, and those from the blank were mostly more negative than the measured ones.", "threshold_shift_of_all_cells_V": {"mean": -1.656, "standard_error": 0.107, "cells": 99, "mean_from_the_stack_with_no_layer": -1.392}, "r2SCAN": {"vacuum_step_hafnia_less_silica_eV": 1.48, "slab_gap_eV": 1.908, "highest_filled_state_shares": {"O": 0.95, "Si": 0.0, "Hf": 0.05, "Hg": 0.0, "Cs": 0.0}, "lowest_empty_state_shares": {"O": 0.52, "Si": 0.03, "Hf": 0.02, "Hg": 0.39, "Cs": 0.05}, "threshold_shift_V": -2.908, "largest_force_left_eV_per_angstrom": 0.291, "dopants": {"Cs": {"effective_coordination_number": 3.61, "oxygen_bond_angstrom": 2.96, "share_of_its_oxygens_on_Si": 0.31, "share_of_its_oxygens_on_Hf": 0.69}, "Hg": {"effective_coordination_number": 2.13, "oxygen_bond_angstrom": 2.019, "share_of_its_oxygens_on_Si": 0.43, "share_of_its_oxygens_on_Hf": 0.43}}, "Si_O_Si_bridges": 46, "oxygens_on_one_Si": 4, "O_O_bonds": 0}, "structure_from_the_learned_potentials": {"cell_angstrom": [10.5, 10.5, 30.0], "elements": "O Si Si Si O O O Si O O O Si Si O Si O Si Si Si O Si O O Si O O O Si Si O O O O O Si O O Si O O Si O O O O Si O O Si O O O O Si O Si O O O Si Si O O Si O O O O O O O O O O O O O O O Hf O O O Hf O O O Hf O O Hf O Hf O O O O Hf O O O Hf O O Hf O O Hf Hf Hf O O O Hf O Hf O O O O O Hf Hf Hf Hf O O O Hf Hf O O Hf O O O Hf Hf Hf O Hf O O O O O Hg Hg O Hg Cs Cs Cs O O Hg Cs O", "tags": "00111100000110111001000110100110001110100111110011010100111110001101111012212111111212121221211121122221122121122121221212122111122212221121222111111111111111", "positions_angstrom": [[3.377, 3.662, 5.944], [4.443, 4.417, 6.928], [7.354, 6.834, 8.894], [5.134, 3.831, 12.55], [9.053, 8.012, 11.402], [2.675, 8.952, 12.921], [4.053, 10.207, 8.393], [3.452, 9.07, 7.39], [10.32, 10.194, 5.758], [0.429, 7.787, 7.041], [9.6, 4.135, 7.256], [6.238, 10.046, 11.887], [4.563, 0.3, 9.754], [0.727, 4.237, 5.3], [5.93, 6.473, 13.785], [7.496, 0.43, 12.337], [3.341, 10.29, 12.358], [1.226, 7.245, 8.39], [0.24, 4.218, 8.374], [10.376, 9.515, 19.014], [5.361, 7.169, 6.872], [0.87, 9.965, 8.213], [9.397, 2.346, 5.267], [9.522, 8.521, 9.909], [0.398, 1.48, 10.144], [4.699, 8.564, 6.486], [6.282, 2.696, 12.577], [9.644, 3.925, 5.669], [10.428, 0.563, 8.888], [4.924, 10.432, 12.782], [9.373, 10.115, 9.707], [4.219, 6.012, 6.805], [7.773, 5.666, 7.9], [6.551, 6.678, 5.88], [2.462, 2.576, 12.122], [5.006, 4.226, 10.968], [10.199, 3.895, 9.88], [0.819, 9.331, 6.713], [3.612, 8.705, 15.342], [2.749, 7.837, 8.228], [1.814, 3.294, 6.147], [8.511, 7.944, 8.802], [3.608, 3.359, 12.984], [2.233, 6.672, 14.343], [7.403, 6.373, 12.985], [3.258, 7.816, 14.008], [6.019, 4.172, 6.536], [0.948, 5.666, 8.486], [7.72, 1.966, 12.798], [8.089, 1.998, 14.374], [9.992, 1.498, 7.634], [3.341, 10.41, 10.747], [1.41, 1.772, 5.737], [4.245, 3.28, 9.87], [2.364, 9.515, 6.262], [7.235, 5.285, 6.39], [4.619, 7.248, 13.232], [4.966, 1.86, 9.648], [0.506, 7.867, 9.735], [10.3, 2.717, 11.009], [7.6, 7.327, 11.714], [4.112, 3.984, 8.453], [5.928, 7.349, 8.4], [10.37, 1.303, 6.053], [7.229, 6.401, 10.442], [0.905, 3.079, 12.179], [1.483, 3.366, 7.745], [6.609, 8.517, 12.077], [5.928, 10.15, 10.305], [8.9, 2.563, 11.814], [2.822, 2.878, 10.562], [8.346, 4.826, 5.274], [10.396, 1.504, 19.1], [3.502, 5.349, 22.916], [0.001, 0.098, 22.912], [8.745, 1.47, 21.108], [7.001, 7.876, 22.725], [7.099, 1.52, 19.066], [3.376, 6.799, 19.102], [3.515, 8.185, 20.548], [5.242, 3.957, 20.803], [1.736, 1.463, 20.982], [5.454, 0.465, 16.974], [0.002, 3.875, 24.301], [3.579, 9.541, 18.906], [8.75, 2.581, 24.672], [0.112, 6.756, 19.134], [1.752, 1.211, 23.195], [3.414, 4.298, 19.063], [5.251, 7.833, 24.681], [3.502, 3.873, 24.298], [0.172, 4.245, 19.056], [5.253, 1.21, 23.195], [8.79, 3.968, 20.768], [1.754, 6.76, 21.14], [7.073, 9.537, 19.031], [3.5, 2.622, 22.712], [8.737, 0.19, 19.547], [5.278, 1.439, 21.0], [1.755, 5.021, 24.732], [3.502, 0.095, 22.909], [8.752, 6.467, 23.212], [1.751, 2.581, 24.666], [3.523, 1.528, 19.05], [1.765, 5.455, 19.605], [8.752, 10.278, 24.729], [0.002, 5.351, 22.92], [7.014, 8.109, 20.58], [0.001, 9.13, 24.308], [1.7, 0.242, 19.222], [1.758, 9.251, 20.684], [5.252, 2.58, 24.667], [10.494, 2.626, 22.714], [8.795, 5.443, 19.311], [5.252, 5.02, 24.731], [10.495, 8.13, 20.593], [10.493, 7.877, 22.726], [8.749, 7.834, 24.687], [1.499, 0.37, 17.136], [7.0, 2.624, 22.713], [7.06, 6.767, 19.107], [8.751, 1.214, 23.198], [7.012, 2.894, 20.551], [5.254, 6.462, 23.209], [7.003, 3.873, 24.3], [5.27, 9.267, 20.769], [5.245, 6.74, 21.018], [7.002, 4.287, 19.035], [5.315, 0.231, 19.314], [3.502, 9.129, 24.304], [7.004, 5.349, 22.917], [1.753, 10.276, 24.726], [0.035, 2.867, 20.596], [5.251, 10.276, 24.727], [1.749, 7.834, 24.679], [8.754, 5.022, 24.733], [5.293, 5.454, 19.352], [3.504, 2.853, 20.568], [7.002, 9.128, 24.307], [1.777, 4.0, 21.008], [1.752, 6.463, 23.209], [7.003, 0.096, 22.912], [3.499, 7.874, 22.724], [8.784, 6.725, 21.038], [9.084, 5.353, 17.275], [6.27, 7.134, 15.186], [7.54, 6.135, 16.387], [3.415, 0.31, 16.55], [8.743, 9.254, 20.959], [6.738, 1.206, 15.689], [0.638, 6.077, 12.25], [3.497, 3.775, 16.17], [10.174, 2.774, 16.504], [5.199, 5.621, 17.316], [5.497, 4.889, 13.7], [4.269, 7.332, 16.742], [0.38, 8.041, 16.465], [2.478, 1.1, 12.79]]}, "structure_after_r2SCAN": {"cell_angstrom": [10.5, 10.5, 30.0], "elements": "O Si Si Si O O O Si O O O Si Si O Si O Si Si Si O Si O O Si O O O Si Si O O O O O Si O O Si O O Si O O O O Si O O Si O O O O Si O Si O O O Si Si O O Si O O O O O O O O O O O O O O O Hf O O O Hf O O O Hf O O Hf O Hf O O O O Hf O O O Hf O O Hf O O Hf Hf Hf O O O Hf O Hf O O O O O Hf Hf Hf Hf O O O Hf Hf O O Hf O O O Hf Hf Hf O Hf O O O O O Hg Hg O Hg Cs Cs Cs O O Hg Cs O", "tags": "00111100000110111001000110100110001110100111110011010100111110001101111012212111111212121221211121122221122121122121221212122111122212221121222111111111111111", "positions_angstrom": [[3.377, 3.662, 5.944], [4.443, 4.417, 6.928], [7.353, 6.823, 8.926], [5.246, 3.756, 12.509], [9.12, 7.96, 11.423], [3.053, 9.029, 13.305], [4.053, 10.207, 8.393], [3.452, 9.07, 7.39], [10.32, 10.194, 5.758], [0.429, 7.787, 7.041], [9.6, 4.135, 7.256], [6.395, 10.083, 11.865], [4.632, 0.22, 9.779], [0.727, 4.237, 5.3], [6.213, 6.291, 14.036], [7.691, 0.399, 12.36], [3.54, 10.282, 12.464], [1.226, 7.245, 8.39], [0.24, 4.218, 8.374], [11.291, 10.051, 19.755], [5.361, 7.169, 6.872], [0.87, 9.965, 8.213], [9.397, 2.346, 5.267], [9.55, 8.494, 9.94], [0.456, 1.489, 10.113], [4.699, 8.564, 6.486], [6.398, 2.621, 12.525], [9.644, 3.925, 5.669], [10.428, 0.563, 8.888], [5.126, 10.568, 12.769], [9.413, 10.097, 9.736], [4.219, 6.012, 6.805], [7.773, 5.666, 7.9], [6.551, 6.678, 5.88], [2.54, 2.571, 12.121], [5.093, 4.157, 10.926], [10.221, 3.891, 9.865], [0.819, 9.331, 6.713], [4.033, 8.778, 15.772], [2.749, 7.837, 8.228], [1.814, 3.294, 6.147], [8.504, 7.941, 8.836], [3.732, 3.294, 12.961], [2.522, 6.818, 14.708], [7.576, 6.437, 13.077], [3.614, 7.908, 14.428], [6.019, 4.172, 6.536], [0.948, 5.666, 8.486], [7.864, 1.964, 12.774], [8.348, 2.127, 14.304], [9.992, 1.498, 7.634], [3.516, 10.188, 10.835], [1.41, 1.772, 5.737], [4.269, 3.246, 9.858], [2.364, 9.515, 6.262], [7.235, 5.285, 6.39], [5.013, 7.326, 13.73], [4.922, 1.801, 9.618], [0.528, 7.877, 9.718], [10.394, 2.737, 11.0], [7.654, 7.319, 11.751], [4.112, 3.984, 8.453], [5.928, 7.349, 8.4], [10.37, 1.303, 6.053], [7.232, 6.399, 10.478], [0.985, 3.096, 12.183], [1.483, 3.366, 7.745], [6.654, 8.524, 12.024], [6.079, 10.208, 10.275], [8.986, 2.573, 11.758], [2.846, 2.885, 10.552], [8.346, 4.826, 5.274], [11.324, 2.04, 19.827], [4.431, 5.904, 23.653], [0.929, 0.653, 23.65], [9.663, 2.042, 21.823], [7.929, 8.432, 23.462], [7.982, 2.05, 19.785], [4.305, 7.331, 19.849], [4.424, 8.711, 21.303], [6.16, 4.517, 21.533], [2.684, 2.017, 21.679], [6.38, 0.521, 17.351], [0.93, 4.43, 25.038], [4.49, 10.088, 19.687], [9.678, 3.136, 25.41], [1.009, 7.292, 19.84], [2.68, 1.767, 23.932], [4.326, 4.825, 19.792], [6.179, 8.389, 25.418], [4.431, 4.429, 25.035], [1.074, 4.78, 19.737], [6.182, 1.766, 23.932], [9.703, 4.535, 21.462], [2.659, 7.313, 21.857], [7.984, 10.068, 19.788], [4.428, 3.178, 23.449], [9.646, 0.721, 20.299], [6.194, 1.996, 21.741], [2.684, 5.577, 25.469], [4.43, 0.651, 23.646], [9.68, 7.022, 23.95], [2.679, 3.136, 25.403], [4.507, 2.082, 19.73], [2.677, 5.996, 20.322], [9.68, 10.833, 25.466], [0.931, 5.906, 23.657], [7.936, 8.649, 21.333], [0.929, 9.686, 25.045], [2.613, 0.758, 19.984], [2.664, 9.8, 21.43], [6.18, 3.135, 25.404], [11.422, 3.182, 23.451], [9.686, 6.011, 20.027], [6.18, 5.576, 25.468], [11.41, 8.66, 21.334], [11.421, 8.433, 23.463], [9.677, 8.39, 25.424], [2.45, 0.814, 17.858], [7.929, 3.18, 23.45], [7.966, 7.3, 19.856], [9.679, 1.769, 23.935], [7.927, 3.443, 21.276], [6.182, 7.018, 23.946], [7.931, 4.428, 25.038], [6.186, 9.818, 21.548], [6.161, 7.302, 21.76], [7.899, 4.818, 19.73], [6.231, 0.749, 20.123], [4.43, 9.685, 25.041], [7.932, 5.905, 23.654], [2.681, 10.832, 25.463], [0.947, 3.423, 21.323], [6.179, 10.831, 25.464], [2.677, 8.39, 25.416], [9.682, 5.578, 25.47], [6.192, 6.031, 20.124], [4.427, 3.389, 21.298], [7.93, 9.684, 25.044], [2.682, 4.55, 21.722], [2.68, 7.019, 23.946], [7.931, 0.651, 23.65], [4.428, 8.429, 23.461], [9.708, 7.273, 21.749], [9.872, 5.97, 17.911], [6.691, 6.417, 15.525], [8.164, 6.164, 16.967], [4.315, 0.483, 17.274], [9.667, 9.804, 21.707], [7.298, 1.295, 15.812], [0.189, 5.819, 13.821], [4.632, 3.87, 17.186], [10.838, 3.221, 17.366], [6.044, 6.211, 18.078], [5.656, 4.819, 13.612], [4.971, 7.604, 17.144], [1.073, 8.582, 17.213], [2.557, 1.064, 12.707]]}, "run_times": ["melt and quench of 2 cells with the learned potential PET-MAD, 64 runs (158 atoms): 2,548 to 8,130 s each on 4 vCPUs (AMD EPYC, Intel Xeon).", "r²SCAN relaxation, 119 runs (158 atoms): 164 to 1,508 s each on 16 vCPUs (AMD EPYC, Intel Xeon).", "HSE06 single point, 3 runs (158 atoms): 474 to 675 s each on 16 vCPUs (AMD EPYC)."]}